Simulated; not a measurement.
{"formula": "LiTl3In2I6", "space_group": "C2/m", "property": "orbital make-up of the electronic states", "method": {"name": "r²SCAN+rVV10, with Löwdin's projections of the states", "program": "our DFT code", "known_error": "In our tests on 61 crystals, our DFT code and VASP agreed within 0.05 eV on a centre and 1 point on a share nine times in ten, but another choice of orbitals often changes a share by 10 to 60% of itself, and typically moves a centre by 0.1 eV, or by 0.3 for an early metal's d and 0.7 for a metal's p."}, "notes": ["Our DFT code projects the states on free atoms' orbitals, made orthogonal by Löwdin's method, and our own script averages over energy, so counts and shares are approximate.", "A shell's centre is the mean energy of the middle 80% of its filled states, over all its element's atoms, and its marks are the means around their 10% and 90% points. Its count includes its share of the bonds, so a formally empty shell has one too.", "Energies are from the valence-band top, and states are counted down to −17 eV. A shell may have gaps between its marks, so its centre is a mean and needn't be a level. Weight in a distant band can pull a mark far out, and the centre too.", "The shares of the highest filled and the lowest empty state are means over any states that are degenerate with them. Those within 0.3 eV can differ, since a flatter band nearby can outweigh that state.", "The rest of the states lies in shells that aren't named, such as most elements' outer s, or in no orbital, as between the atoms. Most metals' empty p shells aren't projected on, so their neighbours' counts and shares take in part of that weight.", "These states are calculated without spin–orbit coupling, which would split I 5p, In 5p and Tl 6p.", "The remaining notes are on the crystal's structure and ground state.", "Without spin–orbit coupling, the gap in r²SCAN+rVV10 of a halide of Tl or Pb is typically about 10% too narrow.", "With spin–orbit coupling a gap in r²SCAN+rVV10 is usually too narrow, so it needn't be nearer the real one than the gap without."], "values": {"filled_shells": {"Tl 6s": {"electrons_per_atom": 2.0, "centre_eV": -4.7, "lower_mark_eV": -5.6, "upper_mark_eV": -1.2}, "Tl 6p": {"electrons_per_atom": 1.0, "centre_eV": null, "lower_mark_eV": null, "upper_mark_eV": -1.2}, "In 5s": {"electrons_per_atom": 1.9, "centre_eV": -2.83, "lower_mark_eV": -4.7, "upper_mark_eV": -0.2}, "In 5p": {"electrons_per_atom": 1.0, "centre_eV": null, "lower_mark_eV": null, "upper_mark_eV": -1.7}, "I 5p": {"electrons_per_atom": 5.3, "centre_eV": -2.23, "lower_mark_eV": -4.0, "upper_mark_eV": -1.0}}, "shares_within_0.3_eV_of_the_valence_band_top_percent": {"I 5p": 54, "In 5s": 34, "Tl 6s": 5, "Tl 6p": 4, "In 5p": 1, "the rest": 2}, "shares_within_0.3_eV_of_the_conduction_band_bottom_percent": {"Tl 6p": 46, "In 5p": 33, "I 5p": 6, "Tl 6s": 1, "the rest": 14}, "shares_of_the_highest_filled_state_percent": {"I 5p": 54, "In 5s": 31, "Tl 6s": 9, "Tl 6p": 4, "the rest": 3}, "shares_of_the_lowest_empty_state_percent": {"Tl 6p": 49, "In 5p": 32, "I 5p": 3, "the rest": 15}}, "structure": {"cell": {"a": 8.444, "b": 14.018, "c": 8.281, "beta": 108.71}, "sites": [["Li", "2a", 0, 0, 0], ["Tl", "2d", 0, 0.5, 0.5], ["Tl", "4h", 0, 0.1805, 0.5], ["In", "4g", 0, 0.3392, 0], ["I", "4i", 0.222, 0, 0.7438], ["I", "8j", 0.2212, 0.1522, 0.2201]], "relaxed_in": "r²SCAN+rVV10", "starting_structure": "a calculated one from the Alexandria database"}, "ground_state": {"method": "r²SCAN+rVV10", "program": "our DFT code", "energy_above_hull_meV_per_atom": 45, "magnetic_order": "none"}, "notes_on_the_results": {"notes": ["Part of Tl 6p lies far down, among the s bands, which pull its lower mark down to −12.5 eV, and can pull its centre too, which comes out at −3.96 eV, so neither is given as a value.", "Part of In 5p lies far down, among the s bands, which pull its lower mark down to −12.5 eV, and can pull its centre too, which comes out at −3.92 eV, so neither is given as a value."]}, "run_times": {"this_property": ["Our DFT code, r²SCAN+rVV10 single point with density of states (12 atoms, 4×4×4 k-mesh, 448-point k-mesh for the density of states): 54 s on 16 vCPUs (Intel Xeon)."]}}